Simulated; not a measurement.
{"formula": "Zr3Ir2PdZnGa2", "space_group": "Amm2", "property": "optical response and colour of a metal", "method": {"name": "r²SCAN", "program": "dft", "known_error": "In our tests on 21 metals, its reflectance near 633 nm missed the measured one by 4 percentage points in the median, but by 19 to 28 in copper, TiN and AuAl₂, and in an earlier test by 38 in VN."}, "notes": ["The spectrum is that of independent particles, without local fields or spin–orbit coupling. The free electrons' damping isn't calculated, but taken as 0.1 eV. The transitions between bands are smeared by 0.1 eV, and their lifetimes, which would smooth peaks and dips, are left out.", "A reflectance is a flat surface's at normal incidence, and the colour is that of its mirror reflection in daylight. They and ε are means over polarisations. The film is free-standing and has that mean ε, and the sunlight is AM1.5G. The sphere is far smaller than the wavelength, and a value for a range is a mean over photon energy.", "The lowest plasmon is taken as the first energy at which ε₁ rises through zero with an ε₂ under 2, or under 5 if that zero is sharp. The strongest peak of energy loss can lie far higher. Over 8 eV ε₁ often grazes zero, so the plasmon can be many eV wide, and another zero could have counted. Its energy hasn't been tested against measurement."], "values": {"unscreened_plasma_energy_of_free_electrons_eV": 3.39, "least_unscreened_plasma_energy_over_polarisations_eV": 2.18, "polarisation_of_plasmon_and_onset": "along a", "lowest_plasmon_eV": 15.84, "interband_onset_eV": null, "reflectance_percent": {"450 nm": 54, "550 nm": 53, "633 nm": 51, "650 nm": 51}, "permittivity_at_633_nm": {"ε1": 9.2, "ε2": 23}, "interband_ε2": {"0.5 eV": 92, "0.75 eV": 40, "1 eV": 21, "1.25 eV": 19, "1.5 eV": 19, "2 eV": 23, "3 eV": 16, "5 eV": 12}, "colour_CIELAB": {"L*": 78, "a*": -2, "b*": -1, "C*": 2}, "sunlight_absorbed_by_an_opaque_piece_percent": 45, "daylight_through_a_10_nm_film_percent": 18, "width_of_hyperbolic_range_eV": 0.0, "absorption_of_a_small_sphere_in_water_um2_per_um3": {"400 to 700 nm": 12, "700 to 1350 nm": 5.4}, "mean_interband_ε2_from_800_to_2500_nm": 33}, "structure": {"cell": {"a": 3.369, "b": 12.574, "c": 7.282}, "sites": [["Zr", "2a", 0, 0, 0], ["Zr", "4d", 0, 0.1993, 0.3915], ["Ir", "4e", 0.5, 0.1682, 0.0927], ["Pd", "2a", 0, 0, 0.5979], ["Zn", "2b", 0.5, 0, 0.3237], ["Ga", "4e", 0.5, 0.1343, 0.7286]], "relaxed_in": "r²SCAN", "starting_structure": "a calculated one from the Open Quantum Materials Database"}, "ground_state": {"method": "r²SCAN", "program": "dft", "energy_above_hull_meV_per_atom": 0, "magnetic_order": "none"}, "notes_on_the_results": {"notes": ["The free electrons' plasma energy is 3.39 eV (4.9 along a, 2.2 along b and 2.4 along c). The plasmon is given for light polarised along a, where the crystal conducts best. That polarisation's ε₁ first rises through zero at 1.42 eV, but with an ε₂ of 14 that is too damped to count as a plasmon. The lowest zero that is sharp, or has little loss, is the plasmon at 15.84 eV.", "Up to 8 eV, the mean ε₂ of the transitions between bands has a local peak of 25 at 2.3 eV. For light polarised along a, the ε₂ of the transitions between bands is already over 1 at 0.3 eV, the lowest energy that is looked at, so no onset is given. A clear window, in which it stays under 1 just above the plasmon, is looked for only where the plasmon lies under 5 eV.", "At 633 nm, depending on the polarisation, it reflects 47% along a, 53% along b and 54% along c, a contrast of 7 points.", "The absorption of a small sphere of it in water has no strong, clear peak between 0.5 and 5 eV, but rises to 44 μm² per μm³ by 5 eV. The sphere's plasmon needs ε₁ near −3.5 and a small ε₂.", "From 2.54 eV to 3.39 eV, ε₁ is negative for one polarisation and positive for another, and that is the widest of several such stretches. But to count as hyperbolic it has to be larger in size than ε₂ in both, and no such range is 0.05 eV wide. Within that stretch it comes nearest at 3.04 eV, where ε is 2.3 + 12i along a, −2.3 + 17i along b and 0.71 + 17i along c."]}, "run_times": {"this_property": ["r²SCAN single point with independent-particle optics (9 atoms, 396 k-points, 99-point k-mesh for the optics, 141 bands, k·p interpolation between the k-points): 2.1 min on 4 vCPUs (AMD EPYC)."]}}